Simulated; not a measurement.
{"title": "Diffusion of Cu through MoP, by Mo vacancies", "series": ["Cu in conducting borides, oxides and phosphides, on a metal's site", "Guests in MoP, on the Mo site"], "method": "Plane-wave PAW DFT in our DFT code, in a neutral periodic cell of the ideal crystal, of fixed size, at 0 K, with no zero-point energy or spin–orbit coupling. The learned potential PET-OMat-S 1.0 proposed starting structures, and gives none of the values. r²SCAN relaxed them with quicker settings: a 2×2×2 k-mesh, a smearing of 0.2 eV, coarser grids, larger cores for a host's late metals, and plane waves that fade out around 390 eV. r²SCAN's energies are single points at those structures, on a 5×5×5 mesh (interpolated from a coarser one) with that cutoff at 450 eV and a search for lower electronic and magnetic states, and are extrapolated from a smearing of 0.1 eV to none. PBEsol, RPBE and optB86b-vdW gave single points on the coarse mesh, with spin only where r²SCAN has moments and with those structures stretched to each one's own lattice, and take r²SCAN's correction for the mesh. ", "search": "The potential found 6 forms and tried 46 paths between them. r²SCAN then made 10 relaxations, screened the saddles that could matter by single points, and made 15 climbing-image elastic bands, from bent starts. No saddle's vibrations were calculated. The search allows one vacancy, within 5.8 Å of the guest, and at most one host atom on a wrong site, so it leaves out clusters of vacancies. This is diffusion through the perfect lattice, while in a real film grain boundaries are often much faster.", "definitions": "The migration barrier is the highest saddle of the lowest path found on which the guest can travel without end, over the defect's lowest form. The pair has to travel as a whole, so the vacancy must also get round the guest, or leave it and come back. A binding energy is positive where the two attract. The activation energies are the highest saddle over the lone guest on its site, with and without the cost of making the vacancy, and hold at low temperature while few guests are paired. But where a vacancy costs less than the binding energy, most guests on these sites are paired in equilibrium, so the one with equilibrium vacancies counts from the pair, and equals the migration barrier. Clusters aren't allowed for. A guest that prefers another sort of site has to pay that difference too. A removed host atom goes to a reservoir at either of two limits. Each is where the host meets that pure element (body-centred cubic Mo; black P) or, if that comes first, where the other element's vacancies cost nothing. Each method has its own limits, which are named as in r²SCAN. These are outer bounds, which ignore antisites, the host's other compounds and any that the guest would form. A relaxation volume is by how much the defect would swell the crystal at a fixed shape (which the bulk modulus also assumes), and directions are on the conventional cell's three axes.", "known_errors": "Against measurements, the main method's activation energies with equilibrium vacancies, taken at a pure element's chemical potential or midway between the two and not at these records' narrower limits, were 51% off on average (2.25 eV, and at worst 101% too high, for Mo in MoSi₂) for 10 cases in TiC, ZrC, NbC, NiAl, MoSi₂, TiSi₂, CoSi₂ and TiN, and 9 were too high. That misses our mark for the values. The other functionals erred alike. The cell's size and the search's limits explain a part. The rest, which wasn't tested, is probably that real samples are off stoichiometry, and diffuse by clusters of defects or along boundaries. So diffusion in a real film may be many decades faster. The barrier wasn't checked apart from the other terms. In tests, a final mesh 1.6 times as dense moved 9 barriers by 0.01 eV on average (0.4% of their size, and 0.03 eV at most), and 21 vacancies' formation energies by 0.03 eV on average (1.4% of their size, and 0.13 eV at most). Cells of twice the size moved 14 barriers by 0.09 eV on average (3.0% of their size, and 0.39 eV at most), and 12 vacancies' formation energies by 0.07 eV on average (2.3% of their size, and 0.29 eV at most). VASP in our DFT code's place moved 7 barriers by 0.01 eV on average (0.3% of their size, and 0.02 eV at most), and 4 vacancies' formation energies by 0.01 eV on average (0.3% of their size, and 0.02 eV at most). The search can miss a lower path or form. Of 53 routes that a test searched again, twice as hard and with other potentials, 4 ended with a saddle or a resting form over 0.1 eV lower, and 2 with one that much higher, by up to 23% of the barrier. Binding energies are less sure in proportion. The denser mesh moved 7 of them by 0.03 eV on average (9% of their size, and 0.06 eV at most), and the larger cells moved 10 by 0.04 eV (10%, and 0.14 eV at most).", "doubts": ["Some of these results are doubtful; see the notes after them."], "host": {"name": "MoP", "structure": "WC type", "space_group": "P-6m2 (187)", "r²SCAN lattice constants, Å": [3.236, 3.236, 3.181], "r²SCAN bulk modulus, GPa": 233, "supercell": "128 sites, at least 12.73 Å from their images", "formation energy, eV per atom": {"r²SCAN": -0.71, "PBEsol": -0.76, "RPBE": -0.63, "optB86b-vdW": -0.69}, "r²SCAN mean Bader charges, e": {"Mo": 0.81, "P": -0.81}, "r²SCAN chemical potentials, in eV from the pure elements'": {"Mo-rich": {"Mo": 0.0, "P": -1.41}, "P-rich": {"Mo": -1.41, "P": 0.0}}}, "values": {"migration barrier, eV": {"r²SCAN": 3.84, "PBEsol": 3.91, "RPBE": 3.72, "optB86b-vdW": 3.75}, "vacancy's formation energy, eV": {"against pure Mo": {"r²SCAN": 2.31, "PBEsol": 2.41, "RPBE": 2.08, "optB86b-vdW": 2.24}, "Mo-rich": {"r²SCAN": 2.31, "PBEsol": 2.41, "RPBE": 2.08, "optB86b-vdW": 2.24}, "P-rich": {"r²SCAN": 0.9, "PBEsol": 0.88, "RPBE": 0.82, "optB86b-vdW": 0.87}}, "activation energy with equilibrium vacancies, eV": {"Mo-rich": {"r²SCAN": 5.98, "PBEsol": 6.18, "RPBE": 5.63, "optB86b-vdW": 5.84}, "P-rich": {"r²SCAN": 4.57, "PBEsol": 4.66, "RPBE": 4.38, "optB86b-vdW": 4.47}}, "binding energy of the lowest pair, eV": {"r²SCAN": 0.17, "PBEsol": 0.14, "RPBE": 0.17, "optB86b-vdW": 0.15}, "activation energy at a fixed concentration of vacancies, eV": {"r²SCAN": 3.67, "PBEsol": 3.77, "RPBE": 3.56, "optB86b-vdW": 3.6}, "r²SCAN binding energy of a pair 5.6 Å apart, partly with the quicker settings, eV": 0.01, "the path's highest hop that moves the guest": {"in which": "the guest moves 3.2 Å", "its top over the lowest pair, eV": {"r²SCAN": 0.26, "PBEsol": 0.31, "RPBE": 0.28, "optB86b-vdW": 0.28}}, "directions": "That barrier is for travel within the (0 0 1) plane or any equivalent. A vacancy that goes further than 5.8 Å from the guest wasn't tried, and might open more directions at that barrier.", "migration barrier in all three dimensions (an upper bound), eV": {"r²SCAN": 5.06, "PBEsol": 4.9, "RPBE": 4.77, "optB86b-vdW": 4.9}, "agreement": "r²SCAN, PBEsol, RPBE and optB86b-vdW put the migration barrier from 3.72 to 3.91 eV, a spread of 5% of r²SCAN's value."}, "rates": {"about": "Each is log₁₀ of a rate in s⁻¹, as ν exp(−E/kT) with that functional's energy. ν is 4.3 THz, the frequency in a sine-shaped well of the limiting hop's r²SCAN height, length and mass. That leaves out the entropy and the number of equivalent hops, which can add two or more decades, and an error of 0.1 eV is 0.75 decades at 400 °C.", "one pair's passages over the highest saddle": {"100 °C": {"r²SCAN": -39.3, "PBEsol": -40.2, "RPBE": -37.7, "optB86b-vdW": -38.1}, "400 °C": {"r²SCAN": -16.1, "PBEsol": -16.7, "RPBE": -15.2, "optB86b-vdW": -15.5}, "800 °C": {"r²SCAN": -5.4, "PBEsol": -5.7, "RPBE": -4.9, "optB86b-vdW": -5.0}}}, "the lowest form, in r²SCAN": {"form": "The guest is on a site of Mo, 0.15 Å from its centre. Empty site: Mo (3.2 Å from the guest).", "guest's nearest atoms' distances, Å": {"P": [2.44, 2.44, 2.47, 2.47, 2.54, 2.54], "Mo": [3.1, 3.12]}, "guest's Bader charge, e": 0.41, "guest's Bader volume, Å³": 11.3, "guest's moment, μB": 0.0, "relaxation volume, Å³": -1.7, "atoms around the guest (x y z from it, Å)": "P -1.64 -0.79 -1.63; P -1.64 -0.79 1.63; P 1.64 -0.83 -1.65; P 1.64 -0.83 1.66; P 0.01 1.98 -1.59; P 0.01 1.98 1.59; Mo 1.60 -2.65 0.00; Mo -1.65 -2.65 0.00; Mo -0.02 0.13 -3.17; Mo -0.01 0.13 3.17; Mo -3.28 0.14 0.00; Mo -1.63 2.95 0.00; Mo 1.61 2.98 0.00"}, "the highest saddle, in r²SCAN": {"on a hop in which": "an atom of Mo moves 3.25 Å", "that atom's nearest atoms' distances, Å": {"P": [2.29, 2.29, 2.54, 2.54, 2.94, 2.94], "Mo": [2.65]}, "guest's nearest atoms' distances, Å": {"P": [2.44, 2.45, 2.45, 2.45, 2.55, 2.56], "Mo": [3.07, 3.12]}, "guest's Bader charge, e": 0.41, "guest's Bader volume, Å³": 11.3, "guest's moment, μB": 0.0, "relaxation volume, Å³": 5.1, "atoms around the guest (x y z from it, Å)": "P 0.11 1.79 -1.65; P -1.50 -1.04 -1.63; P 0.11 1.79 1.66; P -1.50 -1.04 1.64; P 1.70 -1.06 -1.59; P 1.69 -1.06 1.60; Mo -1.50 2.67 0.00; Mo -3.12 -0.12 0.00; Mo 0.11 -0.12 -3.18; Mo 0.11 -0.12 3.19; Mo -1.50 -2.91 0.00; Mo 3.35 -0.21 0.00; Mo 1.74 -2.95 0.00"}, "path": {"about": "Energies here are r²SCAN's with the quicker settings, over form A, which is the lowest with the final ones. These hops can be repeated without end, and each round advances the guest by 2.8 Å along [1 -1 0] on average.", "forms": {"A": {"energy, eV": 0.0, "form": "The guest is on a site of Mo, 0.15 Å from its centre. Empty site: Mo (3.2 Å from the guest)."}, "B": {"energy, eV": 0.16, "form": "The guest is on a site of Mo, 0.07 Å from its centre. Empty site: Mo (5.5 Å from the guest)."}}, "hops": [{"from": "A", "to": "B", "in which": "an atom of Mo moves 3.25 Å", "top, eV": 3.86}, {"from": "B", "to": "A", "in which": "an atom of Mo moves 3.25 Å", "top, eV": 3.86}, {"from": "A", "to": "A", "in which": "an atom of Mo moves 3.23 Å", "top, eV": 3.76}, {"from": "A", "to": "A", "in which": "the guest moves 3.2 Å", "top, eV": 0.27}]}, "notes_on_the_results": {"doubts": ["The final run for the highest saddle fell 0.11 eV into another electronic or magnetic state, and the atoms weren't relaxed again.", "With the final settings the highest saddle has forces of up to 0.99 eV/Å, so its energy may be a little high.", "The final run for another saddle fell 0.10 eV into another electronic or magnetic state, and the atoms weren't relaxed again."]}, "run_times": ["r²SCAN relaxation of the perfect supercell, in our DFT code (128 atoms): 72 s on 16 vCPUs (AMD EPYC).", "r²SCAN single points at the full cutoff, on the fine mesh with a search for lower electronic states, and on the coarse mesh, in our DFT code (128 atoms): 1,116 s on 16 vCPUs (Intel Xeon).", "single points in PBEsol, RPBE, optB86b-vdW, in our DFT code, 4 runs (127 to 128 atoms): 131 to 8,083 s each on 8 vCPUs (AMD EPYC).", "relaxations of a reference crystal or molecule in each functional, in our DFT code, 8 runs (1 to 8 atoms): 5 to 62 s each on 8 vCPUs (AMD EPYC).", "a search for forms and paths with the learned potential PET-OMat-S 1.0, which only proposes structures (127 atoms): 619 s on 8 vCPUs (AMD EPYC).", "a stretch of the search for the lowest path, which is many r²SCAN relaxations and elastic bands, in our DFT code, 4 runs (127 atoms): 1,710 to 6,074 s each on 16 vCPUs (AMD EPYC).", "r²SCAN single points at the full cutoff, on the fine mesh with a search for lower electronic states, and on the coarse mesh, in our DFT code, 9 runs (127 to 128 atoms): 407 to 1,614 s each on 32 vCPUs (AMD EPYC, Intel Xeon).", "single points in HSE06, in our DFT code (127 atoms): 118 s on one H200.", "a search for single sites' forms with the learned potential PET-OMat-S 1.0, which only proposes structures, 2 runs (127 to 128 atoms): 79 to 412 s each on 4 vCPUs (AMD EPYC).", "r²SCAN relaxations of one site, in our DFT code, 2 runs (127 to 128 atoms): 73 to 125 s each on 8 vCPUs (AMD EPYC)."]}